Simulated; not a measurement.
{"formula": "LaIr2Si2", "space_group": "P4/nmm", "property": "phonon-limited electrical resistivity", "method": {"name": "Harmonic phonons and their coupling to the electrons by linear response in PBEsol, with spin–orbit coupling, and then the Boltzmann equation, whose result our own script scales to the converged plasma energy", "program": "dft", "known_error": "In our tests on 16 heavy metals it gave 0.6 to 1.3 times the measured resistivities, and typically 0.85 times."}, "notes": ["The mesh of phonons stands for a supercell 12 Å wide. The electrons' smearing of 0.4 eV, with which the phonons were calculated, can hide a weak charge-density wave. For the sums over the Fermi surface, the phonons and their coupling were interpolated onto a much denser mesh.", "The resistivity that is given without an axis is the inverse of the conductivity's mean over directions, the mean free path is a mean too, and the plasma energy a root mean square.", "In our tests on 19 superconductors, which were without spin–orbit coupling, λ in PBEsol missed the value inferred from experiment by a factor of 1.4 on average.", "It's in PBEsol since we don't run r²SCAN's linear response with spin–orbit coupling.", "The remaining notes are on the crystal's structure and ground state.", "A real form can lie above another if it is made at high pressure or temperature. DFT can also misrank two forms, as r²SCAN puts rutile above anatase, and hcp Co above bcc."], "caution": "Some of these results are doubtful; see the notes after them.", "structure": {"origin_choice": 2, "cell": {"a": 4.202, "c": 9.97}, "sites": [["La", "2c", 0.25, 0.25, 0.2565], ["Ir", "2a", 0.75, 0.25, 0], ["Ir", "2c", 0.25, 0.25, 0.6263], ["Si", "2b", 0.75, 0.25, 0.5], ["Si", "2c", 0.25, 0.25, 0.873]], "relaxed_in": "r²SCAN", "starting_structure": "a calculated one from the Materials Project"}, "values": {"resistivity_300K_microohm_cm": 43, "resistivity_by_axis_300K_microohm_cm": {"a": 31, "c": 190}, "resistivity_rise_300K_percent_per_K": 0.37, "resistivity_77K_microohm_cm": 7.5, "resistivity_of_8nm_wire_along_best_of_three_axes_300K_microohm_cm": 42, "current_weighted_mean_free_path_300K_nm": 3.9, "drude_lifetime_300K_fs": 8.3, "electronic_thermal_conductivity_by_wiedemann_franz_300K_W_per_m_K": 17, "plasma_energy_eV": 3.7, "plasma_energy_by_axis_eV": {"a": 4.3, "c": 1.7}, "root_mean_square_fermi_speed_1e6_m_per_s": 0.43, "states_of_both_spins_at_fermi_level_per_eV_per_atom": 0.48, "electron_phonon_coupling_lambda": 0.5, "transport_electron_phonon_coupling": 0.51, "phonon_energy_below_which_half_of_the_transport_coupling_lies_meV": 13, "phonon_energy_below_which_half_of_the_resistivity_at_77K_lies_meV": 10}, "ground_state": {"method": "r²SCAN", "program": "dft", "energy_above_hull_meV_per_atom": 22, "magnetic_order": "none"}, "notes_on_the_results": {"notes": ["The values aren't for the structure given, but for the one to which it relaxes again in PBEsol without spin–orbit coupling, where its volume is 1.9% smaller.", "The density of states is averaged over much less than 0.1 eV, and a mean over that range differs from it.", "In μΩ cm, the resistivity is 1207 times the transport coupling, λ_tr, over the square of the plasma energy in eV, times 0.95 for how fully 300 K excites the phonons, and times 1.00 for the rest: the current favours the states that scatter least, and the bands change within kT of the Fermi level. The rise with temperature and the value at 77 K are by Ziman's formula, which at 77 K lay 10 to 80% above the full Boltzmann equation in our tests.", "The wire is a square one along a, the best of three directions at right angles, whose walls scatter every electron diffusely. Wires in other directions may differ: in our two tests on cubic metals, they gave up to 7% more in NiAl, and about twice as much in ReO₃.", "The mean free path isn't scaled to the converged plasma energy, and its convergence with the mesh for the Fermi surface wasn't checked. With an eighth of the points on the mesh for the Fermi surface, the resistivity comes out within 1%, and the wire's differs by under 1%. The full mesh's density of states is within 3% of the converged one. The phonons' own mesh wasn't refined. At q = (0, 0, 0.5), q = (0.5, 0, 0.5) and q = (0.5, 0.5, 0.5) in the reciprocal axes of the cell that is given, where a distortion would double the primitive cell, the phonons are merely interpolated, so an instability there could be missed.", "The remaining notes are on the crystal's structure and ground state.", "The crystal lies 22 meV per atom above another structure of this formula, a measured one (COD 1539359) in space group I4/mmm."]}, "run_times": {"this_property": ["PBEsol single point, 2 runs (10 atoms): 6 s (64 k-points) and 13 s (576 k-points) on 4 vCPUs (Intel Xeon).", "PBEsol relaxation (10 atoms, 256 k-points, 6 steps): 18 s on 4 vCPUs (Intel Xeon).", "PBEsol+SOC DFPT electron–phonon coupling with its ground state, Boltzmann resistivity and Eliashberg equations (10 atoms, 216 k-points, 8-point q-mesh, 4,096-point fine k- and q-mesh): 1.7 h on 60 vCPUs (Intel Xeon).", "Together these used 104 vCPU-hours."]}}